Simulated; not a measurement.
{"material": "Sc₂Sb on GaN(0001)", "family": "contacts to nitride semiconductors", "design": {"semiconductor": "GaN", "face": "(0001)", "contact": "Sc2Sb"}, "name": "Sc₂Sb on GaN(0001)", "semiconductor": "GaN", "semiconductor_face": "(0001)", "contact": "Sc2Sb", "contact_structure": "relaxed from COD 8100587", "contact_space_group": "P4/nmm", "spin": "none, so any magnetic order is left out", "terminating_element": null, "segregated_element": null, "method": "Periodic cells of alternating semiconductor and contact, each with two interfaces and its own orientation of the contact, which takes the strain. The learned potential PET-MAD chose each cell's endings and arrangement. Our DFT code then relaxed all but the semiconductor's middle in r²SCAN (PAW, 480 eV). A barrier joins r²SCAN's Fermi level to the bulk's HSE06 band edges through the electrostatic potential in that middle, with spin–orbit coupling in the valence edge. It is the named face's, and the interface energy is the mean of that face's and the opposite one's. The interface energy is against the bulk semiconductor and the strained contact, whose strain energy is the learned potential's, at the chemical potentials given, which are in the middle of any range that is left free, and against the pure element for any added atoms. That with no reservoir has each cell at the potentials that favour it least, of those that the two crystals allow. A relaxation has settled once its forces are under 0.12 eV/Å and the next step promises under 0.03 eV, or once they are under 0.35 eV/Å and two steps have gained under 0.03 eV.", "check_against_measurements": {"summary": "This method failed its comparison with measurements on such contacts. Against published electron barriers of 13 contacts on GaN and AlN, it was 1.16 eV off (root mean square), though studies of n-type and p-type layers differ by more than that among themselves. Within one study, the difference between two contacts was 1.00 eV off, which is worse than the 0.42 eV of predicting none. AlGaN₂, BN, most compounds and interface energies are unchecked. That comparison came before the search was made to favour stoichiometric faces, and a rerun of most of its cases was still worse than predicting none. The calculated gaps of GaN and AlN are 3.15 and 5.61 eV, against a measured 3.43 (Liu et al., MRS Proceedings) and 6.02 (Physical Review B 82, 075208, 2010). So these values are this method's, and aren't known to be a real contact's.", "properties": {}}, "notes": ["on this polar face the barrier is rough, as the potential's slope in the semiconductor's middle is followed in a straight line to the face", "every interface is clean and at 0 K; the search lets the outer 3 to 4 Å of each crystal mix, which for a reactive metal can take up most or all of the contact, as that may be only 11 Å thick", "the search is short and can miss the lowest arrangement, and the barriers have no image lowering or band bending", "the k-mesh is shifted to leave out the zone's centre, so states at a band's very edge aren't sampled; a negative barrier means that the Fermi level lies in the band, and its size is rough", "VASP supplied the band edges' small steps from the k-mesh to the true extrema, and the spin–orbit shift", "in choosing the cells, any more or less N than a stoichiometric face has was priced at whichever end of the semiconductor's range of chemical potentials favours it least", "the search could add or remove outer atoms, so the element that meets the contact needn't be the one that usually ends this face"], "caution": "Some of these results are doubtful; see the notes after them.", "electron_barrier_eV": 0.27, "hole_barrier_eV": 2.88, "hse06_band_gap_eV": 3.15, "interface_energy_J_per_m2": -0.91, "interface_energy_with_no_reservoir_J_per_m2": -0.32, "values_are": "means over the cells", "cells_without_a_result": 0, "barrier_standard_error_eV": 0.27, "barrier_standard_error_is": "from the 0.27 eV by which such a contact's cells usually scatter", "chemical_potentials_against_the_elements_eV": {"Ga": -0.65, "N": -0.65, "Sc": -0.69, "Sb": -1.37}, "cells": [{"contact_face": "(100)", "contact_strains_percent": [0.0, -6.5], "area_angstrom2": 61.6, "formula": "Ga57N63Sb14Sc29", "electron_barrier_eV": 0.27, "hole_barrier_eV": 2.88, "interface_energy_J_per_m2": -0.91, "rough_electron_barrier_at_the_opposite_face_eV": 0.81, "depth_of_the_deepest_atom_whose_bonding_differs_from_the_bulks_angstrom": 5.2, "k_mesh": [4, 4, 1], "largest_force_eV_per_angstrom": 0.051, "relaxation_settled": true, "thickest_mixed_layer_angstrom": 2.8, "contact_atoms": 43, "contact_atoms_over_3.6_angstrom_from_the_semiconductors": 22, "structure_from_the_learned_potential": {"lattice_angstrom": [[-1.594, 8.284, 0.0], [-6.377, -5.523, 0.0], [-2.41, -4.971, 38.987]], "species": ["Sb", "Sb", "Sc", "Sc", "Sc", "Sc", "Sb", "Sb", "N", "Sc", "Sc", "Sc", "Ga", "Sc", "N", "N", "N", "N", "N", "N", "N", "Ga", "Ga", "Ga", "Ga", "Ga", "Ga", "Ga", "N", "N", "N", "N", "N", "N", "N", "Ga", "Ga", "Ga", "Ga", "Ga", "Ga", "Ga", "N", "N", "N", "N", "N", "N", "N", "Ga", "Ga", "Ga", "Ga", "Ga", "Ga", "Ga", "N", "N", "N", "N", "N", "N", "N", "Ga", "Ga", "Ga", "Ga", "Ga", "Ga", "Ga", "N", "N", "N", "N", "N", "N", "N", "Ga", "Ga", "Ga", "Ga", "Ga", "Ga", "Ga", "N", "N", "N", "N", "N", "N", "N", "Ga", "Ga", "Ga", "Ga", "Ga", "Ga", "Ga", "N", "N", "N", "N", "N", "N", "N", "Ga", "Ga", "Ga", "Ga", "Ga", "Ga", "Ga", "Ga", "Ga", "Ga", "N", "N", "N", "N", "Ga", "N", "Ga", "N", "Ga", "Ga", "N", "N", "Sc", "Sc", "N", "Sc", "Sb", "N", "Sc", "N", "Sc", "N", "Sc", "Sc", "N", "Sb", "Sc", "Sc", "Sb", "Sb", "Sc", "Sc", "Sb", "Sb", "Sc", "Sc", "Sc", "Sc", "Sc", "Sc", "Sb", "Sb", "Sc", "Sc", "Sb", "Sb", "Sc", "Sc"], "cartesian_positions_angstrom": [[-0.845, 1.956, -15.961], [-1.637, 6.168, -15.896], [-4.342, 5.632, -15.796], [-3.568, 1.496, -15.77], [-5.835, -1.064, -15.144], [-6.507, 3.024, -15.135], [-3.038, -0.561, -13.838], [-4.048, 3.592, -13.726], [-6.578, -1.59, -13.302], [-1.455, 2.359, -12.892], [-4.781, -2.657, -12.754], [-1.631, 5.466, -12.575], [-7.625, 2.808, -12.645], [-4.808, 1.04, -12.026], [-3.067, 5.512, -10.833], [-6.393, 0.07, -10.814], [-1.583, 2.756, -10.758], [-4.739, -2.773, -10.706], [-3.303, 0.079, -10.697], [-0.029, 0.016, -10.694], [-4.794, 2.651, -10.653], [-4.686, 4.553, -10.179], [-1.674, -0.922, -10.182], [-1.565, 4.57, -9.992], [-6.362, -3.669, -10.049], [-4.802, -0.952, -10.008], [-3.133, 1.868, -9.951], [-6.446, 1.867, -9.943], [-4.757, 4.598, -8.18], [-1.613, -0.92, -8.176], [-1.575, 4.601, -8.085], [-6.371, -3.682, -8.11], [-4.8, -0.924, -8.09], [-3.166, 1.855, -8.041], [-6.393, 1.844, -8.04], [-3.196, 5.536, -7.49], [-4.756, -2.783, -7.48], [-3.184, -0.008, -7.463], [-4.777, 2.785, -7.455], [-0.04, -0.001, -7.456], [-1.569, 2.764, -7.419], [-6.372, 0.002, -7.417], [-4.774, -2.768, -5.528], [-6.375, -0.0, -5.489], [-3.189, -0.005, -5.516], [-4.782, 2.768, -5.51], [-0.011, 0.001, -5.513], [-1.586, 2.765, -5.49], [-3.188, 5.526, -5.534], [-6.368, -3.682, -4.863], [-1.599, 4.608, -4.861], [-4.778, -0.928, -4.866], [-6.378, 1.849, -4.866], [-1.597, -0.923, -4.864], [-3.189, 1.838, -4.867], [-4.776, 4.606, -4.866], [-6.377, -3.682, -2.917], [-1.594, 4.602, -2.917], [-4.783, -0.92, -2.917], [-6.377, 1.841, -2.917], [-1.594, -0.92, -2.917], [-3.188, 1.841, -2.917], [-4.783, 4.602, -2.917], [-4.783, -2.761, -2.277], [-6.377, 0.0, -2.277], [-3.188, 0.0, -2.277], [-4.783, 2.761, -2.277], [0.0, 0.0, -2.277], [-1.594, 2.761, -2.277], [-3.188, 5.522, -2.277], [-4.783, -2.761, -0.32], [-6.377, 0.0, -0.32], [-3.188, 0.0, -0.32], [-4.783, 2.761, -0.32], [0.0, 0.0, -0.32], [-1.594, 2.761, -0.32], [-3.188, 5.522, -0.32], [-6.377, -3.682, 0.32], [-1.594, 4.602, 0.32], [-4.783, -0.92, 0.32], [-6.377, 1.841, 0.32], [-1.594, -0.92, 0.32], [-3.188, 1.841, 0.32], [-4.783, 4.602, 0.32], [-6.377, -3.682, 2.277], [-1.594, 4.602, 2.277], [-4.783, -0.92, 2.277], [-6.377, 1.841, 2.277], [-1.594, -0.92, 2.277], [-3.188, 1.841, 2.277], [-4.783, 4.602, 2.277], [-4.783, -2.761, 2.917], [-6.377, 0.0, 2.917], [-3.188, 0.0, 2.917], [-4.783, 2.761, 2.917], [0.0, 0.0, 2.917], [-1.594, 2.761, 2.917], [-3.188, 5.522, 2.917], [-4.807, -2.694, 4.857], [-6.399, 0.005, 4.904], [-3.166, -0.011, 4.95], [-4.789, 2.74, 4.881], [0.006, -0.006, 4.909], [-1.6, 2.704, 4.812], [-3.184, 5.532, 4.881], [-6.373, -3.674, 5.469], [-1.617, 4.551, 5.55], [-4.804, -0.854, 5.554], [-6.397, 1.823, 5.554], [-1.557, -0.944, 5.595], [-3.169, 1.841, 5.491], [-4.809, 4.649, 5.496], [-4.749, 3.239, 7.526], [-4.5, -2.782, 7.704], [-3.05, 0.143, 8.19], [-6.314, -3.479, 7.444], [-6.288, 1.989, 7.566], [-4.686, -0.809, 7.638], [-1.473, -0.857, 7.617], [-1.478, 3.35, 7.64], [-3.123, 2.083, 7.631], [-7.843, 3.015, 8.258], [-4.719, 4.56, 9.033], [-6.117, 0.32, 8.612], [-3.126, 5.798, 8.774], [-1.429, 4.87, 8.934], [-7.508, 3.523, 10.102], [-4.258, 2.585, 10.206], [-6.05, 4.964, 10.705], [-5.738, 0.79, 10.55], [-1.21, 4.548, 10.966], [-2.445, -0.999, 10.872], [-2.571, 3.009, 11.248], [-1.09, 1.529, 11.206], [-5.247, 3.434, 11.784], [-6.926, 2.281, 11.692], [-5.974, -2.136, 11.728], [-4.932, -0.321, 12.076], [-3.616, 3.614, 12.957], [-0.307, 0.85, 13.001], [-1.282, 5.52, 13.693], [-6.22, -2.841, 13.717], [-1.528, -0.464, 13.858], [-3.92, 1.186, 14.554], [-5.082, 5.47, 14.689], [-4.942, 3.159, 16.638], [-4.074, -0.893, 16.704], [-7.718, 2.643, 16.721], [-6.742, -1.584, 16.887], [-2.029, 1.661, 16.642], [-2.709, 5.57, 16.357], [-5.99, -3.55, 18.997], [-6.814, 0.668, 18.919], [-1.641, -0.542, 18.839], [-2.444, 3.669, 18.863], [-4.806, 5.327, 18.782], [-4.02, 1.2, 18.833], [-4.932, 3.143, 20.958], [-4.13, -0.987, 20.964], [-7.739, 2.61, 21.139], [-6.932, -1.526, 21.154], [-2.1, 1.555, 21.101], [-2.892, 5.69, 21.11]]}, "structure_relaxed_in_r2scan": {"lattice_angstrom": [[-1.594, 8.284, 0.0], [-6.377, -5.523, 0.0], [-2.313, -4.97, 38.968]], "species": ["Sb", "Sb", "Sc", "Sc", "Sc", "Sc", "Sb", "Sb", "N", "Sc", "Sc", "Sc", "Ga", "Sc", "N", "N", "N", "N", "N", "N", "N", "Ga", "Ga", "Ga", "Ga", "Ga", "Ga", "Ga", "N", "N", "N", "N", "N", "N", "N", "Ga", "Ga", "Ga", "Ga", "Ga", "Ga", "Ga", "N", "N", "N", "N", "N", "N", "N", "Ga", "Ga", "Ga", "Ga", "Ga", "Ga", "Ga", "N", "N", "N", "N", "N", "N", "N", "Ga", "Ga", "Ga", "Ga", "Ga", "Ga", "Ga", "N", "N", "N", "N", "N", "N", "N", "Ga", "Ga", "Ga", "Ga", "Ga", "Ga", "Ga", "N", "N", "N", "N", "N", "N", "N", "Ga", "Ga", "Ga", "Ga", "Ga", "Ga", "Ga", "N", "N", "N", "N", "N", "N", "N", "Ga", "Ga", "Ga", "Ga", "Ga", "Ga", "Ga", "Ga", "Ga", "Ga", "N", "N", "N", "N", "Ga", "N", "Ga", "N", "Ga", "Ga", "N", "N", "Sc", "Sc", "N", "Sc", "Sb", "N", "Sc", "N", "Sc", "N", "Sc", "Sc", "N", "Sb", "Sc", "Sc", "Sb", "Sb", "Sc", "Sc", "Sb", "Sb", "Sc", "Sc", "Sc", "Sc", "Sc", "Sc", "Sb", "Sb", "Sc", "Sc", "Sb", "Sb", "Sc", "Sc"], "cartesian_positions_angstrom": [[-0.982, 1.97, -15.975], [-1.74, 6.153, -15.878], [-4.448, 5.615, -15.785], [-3.697, 1.508, -15.763], [-5.916, -1.09, -15.214], [-6.641, 3.057, -15.232], [-3.047, -0.525, -13.831], [-4.183, 3.585, -13.704], [-6.644, -1.582, -13.325], [-1.513, 2.356, -12.942], [-4.814, -2.593, -12.771], [-1.681, 5.456, -12.676], [-7.626, 2.817, -12.633], [-4.797, 1.023, -12.015], [-3.074, 5.51, -10.819], [-6.377, 0.062, -10.788], [-1.588, 2.749, -10.763], [-4.749, -2.769, -10.71], [-3.295, 0.078, -10.656], [-0.014, 0.013, -10.675], [-4.796, 2.648, -10.619], [-4.694, 4.553, -10.201], [-1.666, -0.927, -10.187], [-1.561, 4.572, -10.025], [-6.371, -3.67, -10.071], [-4.799, -0.954, -10.006], [-3.129, 1.871, -9.948], [-6.443, 1.858, -9.938], [-4.761, 4.598, -8.171], [-1.609, -0.922, -8.162], [-1.575, 4.597, -8.09], [-6.372, -3.679, -8.105], [-4.799, -0.927, -8.074], [-3.165, 1.855, -8.023], [-6.392, 1.839, -8.024], [-3.193, 5.531, -7.503], [-4.758, -2.786, -7.485], [-3.181, -0.01, -7.472], [-4.776, 2.784, -7.463], [-0.038, 0.0, -7.466], [-1.567, 2.766, -7.426], [-6.376, -0.004, -7.423], [-4.773, -2.769, -5.52], [-6.375, -0.002, -5.484], [-3.188, -0.005, -5.51], [-4.781, 2.767, -5.504], [-0.01, 0.002, -5.508], [-1.584, 2.765, -5.484], [-3.185, 5.524, -5.53], [-6.368, -3.683, -4.869], [-1.598, 4.607, -4.867], [-4.777, -0.928, -4.873], [-6.378, 1.848, -4.875], [-1.597, -0.924, -4.873], [-3.188, 1.838, -4.876], [-4.774, 4.605, -4.874], [-6.377, -3.682, -2.917], [-1.594, 4.602, -2.917], [-4.783, -0.92, -2.917], [-6.377, 1.841, -2.917], [-1.594, -0.92, -2.917], [-3.188, 1.841, -2.917], [-4.783, 4.602, -2.917], [-4.783, -2.761, -2.277], [-6.377, 0.0, -2.277], [-3.188, 0.0, -2.277], [-4.783, 2.761, -2.277], [0.0, 0.0, -2.277], [-1.594, 2.761, -2.277], [-3.188, 5.522, -2.277], [-4.783, -2.761, -0.32], [-6.377, 0.0, -0.32], [-3.188, 0.0, -0.32], [-4.783, 2.761, -0.32], [0.0, 0.0, -0.32], [-1.594, 2.761, -0.32], [-3.188, 5.522, -0.32], [-6.377, -3.682, 0.32], [-1.594, 4.602, 0.32], [-4.783, -0.92, 0.32], [-6.377, 1.841, 0.32], [-1.594, -0.92, 0.32], [-3.188, 1.841, 0.32], [-4.783, 4.602, 0.32], [-6.377, -3.682, 2.277], [-1.594, 4.602, 2.277], [-4.783, -0.92, 2.277], [-6.377, 1.841, 2.277], [-1.594, -0.92, 2.277], [-3.188, 1.841, 2.277], [-4.783, 4.602, 2.277], [-4.783, -2.761, 2.917], [-6.377, 0.0, 2.917], [-3.188, 0.0, 2.917], [-4.783, 2.761, 2.917], [0.0, 0.0, 2.917], [-1.594, 2.761, 2.917], [-3.188, 5.522, 2.917], [-4.8, -2.696, 4.862], [-6.399, 0.006, 4.895], [-3.166, -0.006, 4.94], [-4.787, 2.724, 4.862], [0.01, 0.004, 4.902], [-1.598, 2.704, 4.803], [-3.187, 5.537, 4.879], [-6.377, -3.662, 5.478], [-1.617, 4.552, 5.56], [-4.801, -0.844, 5.558], [-6.401, 1.822, 5.557], [-1.555, -0.934, 5.6], [-3.162, 1.845, 5.504], [-4.8, 4.632, 5.478], [-4.766, 3.252, 7.529], [-4.561, -2.728, 7.771], [-3.055, 0.153, 8.223], [-6.324, -3.464, 7.446], [-6.293, 2.003, 7.553], [-4.695, -0.79, 7.613], [-1.472, -0.832, 7.602], [-1.511, 3.37, 7.658], [-3.14, 2.096, 7.615], [-7.858, 3.018, 8.268], [-4.753, 4.618, 8.979], [-6.135, 0.327, 8.623], [-3.131, 5.823, 8.776], [-1.444, 4.874, 8.943], [-7.523, 3.494, 10.096], [-4.244, 2.498, 10.202], [-6.061, 4.93, 10.715], [-5.717, 0.758, 10.544], [-1.21, 4.529, 10.989], [-2.458, -1.002, 10.852], [-2.568, 2.989, 11.223], [-1.08, 1.527, 11.243], [-5.233, 3.408, 11.741], [-6.915, 2.258, 11.716], [-5.986, -2.177, 11.726], [-4.954, -0.375, 12.118], [-3.626, 3.614, 12.936], [-0.288, 0.814, 12.998], [-1.287, 5.504, 13.69], [-6.235, -2.888, 13.766], [-1.46, -0.478, 13.947], [-3.884, 1.208, 14.512], [-5.076, 5.481, 14.64], [-4.931, 3.157, 16.622], [-4.112, -0.898, 16.673], [-7.707, 2.655, 16.697], [-6.79, -1.601, 16.806], [-2.062, 1.615, 16.677], [-2.751, 5.612, 16.411], [-6.036, -3.548, 18.937], [-6.858, 0.658, 18.862], [-1.653, -0.556, 18.826], [-2.46, 3.67, 18.842], [-4.85, 5.319, 18.777], [-4.064, 1.184, 18.829], [-4.934, 3.151, 20.972], [-4.121, -0.992, 20.966], [-7.745, 2.612, 21.11], [-6.928, -1.523, 21.106], [-2.118, 1.558, 21.075], [-2.903, 5.692, 21.091]]}}], "notes_on_the_results": {"notes": ["in cell 1 one or more of the contact's atoms have at least four N neighbours, as in their nitride, which the mixed layer's thickness can miss; the barrier is that of this reacted interface", "in cell 1 the two interfaces together hold much more N than the semiconductor's formula gives, as the search could add and remove atoms; a real contact with less N to draw on could have another barrier", "at electron barriers under 0.29 eV the Fermi level is inside r²SCAN's own conduction band, whose electrons may hold the barrier up", "in its cell the two crystals have mixed, so the interface isn't abrupt: the barrier there is that of the mixed layer found, and not of the contact's own crystal and face, and the interface energy includes the heat of that reaction, as far as this thin cell and short search let it go", "the search could add or remove atoms at the chemical potentials given, as if from a reservoir, and the interface energy includes what that gained; had the two crystals been their only source, with pure elements left over, the same cells would give −0.32 J/m², or less if those elements reacted in turn"]}, "run_times": ["structure search with the learned potential PET-MAD (163 atoms): 479 s on 16 vCPUs (Intel Xeon).", "r²SCAN relaxation in our DFT code (163 atoms): 195 s on 16 vCPUs (AMD EPYC).", "r²SCAN single point in our DFT code (163 atoms): 770 s on 16 vCPUs (AMD EPYC)."]}